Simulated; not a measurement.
{"formula": "Mo2Cu3Ga8", "space_group": "I-43d", "property": "orbital make-up of the electronic states", "method": {"name": "r²SCAN, with Löwdin's projections of the states", "program": "our DFT code", "known_error": "In our tests on 61 crystals, our DFT code and VASP agreed within 0.05 eV on a centre and 1 point on a share nine times in ten, but another choice of orbitals often changes a share by 10 to 60% of itself, and typically moves a centre by 0.1 eV, or by 0.3 for an early metal's d and 0.7 for a metal's p."}, "notes": ["Our DFT code projects the states on free atoms' orbitals, made orthogonal by Löwdin's method, and our own script averages over energy, so counts and shares are approximate.", "A shell's centre is the mean energy of the middle 80% of its filled states, over all its element's atoms, and its marks are the means around their 10% and 90% points. Its count includes its share of the bonds, so a formally empty shell has one too.", "Energies are from the Fermi level, and states are counted down to −12 eV, or −17 for Mo 4d, Ga 4s and Ga 4p. A shell may have gaps between its marks, so its centre is a mean and needn't be a level. Weight in a distant band can pull a mark far out, and the centre too.", "Densities of states are of both spins, and are converged to about 5%, except beside narrow peaks and in dips. Those at the Fermi level are averaged over about 0.1 eV, so beside a steep edge they take in its tail.", "The rest of the states lies in shells that aren't named, such as most elements' outer s, or in no orbital, as between the atoms. Most metals' empty p shells aren't projected on, so their neighbours' counts and shares take in part of that weight."], "structure": {"cell": {"a": 11.901}, "sites": [["Mo", "16c", 0.0208, 0.0208, 0.0208], ["Cu", "24d", 0.0196, 0, 0.25], ["Ga", "16c", 0.145, 0.145, 0.145], ["Ga", "48e", 0.1098, 0.378, 0.8778]], "relaxed_in": "r²SCAN", "starting_structure": "a calculated one from the Materials Project"}, "values": {"filled_shells": {"Mo 4d": {"electrons_per_atom": 5.7, "centre_eV": -2.69, "lower_mark_eV": -6.0, "upper_mark_eV": -1.3}, "Cu 3d": {"electrons_per_atom": 9.7, "centre_eV": -3.66, "lower_mark_eV": -4.7, "upper_mark_eV": -2.3}, "Ga 4s": {"electrons_per_atom": 1.1, "centre_eV": -6.92, "lower_mark_eV": -9.8, "upper_mark_eV": -2.8}, "Ga 4p": {"electrons_per_atom": 2.1, "centre_eV": -3.9, "lower_mark_eV": -8.3, "upper_mark_eV": -1.2}}, "states_at_the_fermi_level_per_eV_per_atom": 0.27, "mean_states_per_eV_per_atom_in_ranges_from_the_fermi_level": {"−1.5 to 0 eV": 0.18, "−0.3 to 0 eV": 0.28, "0 to 0.3 eV": 0.22, "0 to 1.5 eV": 0.38}, "shares_at_the_fermi_level_percent": {"Ga 4p": 56, "Mo 4d": 30, "Cu 3d": 6, "Ga 4s": 4, "the rest": 5}, "states_at_the_fermi_level_per_eV_per_atom_of_its_element": {"Mo 4d": 0.51, "Cu 3d": 0.067, "Ga 4s": 0.016, "Ga 4p": 0.24}}, "ground_state": {"method": "r²SCAN", "program": "our DFT code", "energy_above_hull_meV_per_atom": 0, "magnetic_order": "none"}, "notes_on_the_results": {"notes": ["Within 1.5 eV of the Fermi level the density of states, per eV and atom and averaged over about 0.1 eV, is highest (0.66) at the lower end of that range. Within 1.5 eV of the Fermi level it is lowest (0.079) at −1.25 eV."]}, "run_times": {"this_property": ["Our DFT code, r²SCAN single point with density of states (52 atoms, 5×5×5 k-mesh, 8×8×8 k-mesh for the density of states): 5.9 min on 16 vCPUs (AMD EPYC)."]}}